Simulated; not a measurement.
{"title": "A matched pair for the selective deposition of Mo: MoO₂Cl₂, with Hthd as the inhibitor, on TiN(100) and on Al₂O₃", "precursor": "MoO₂Cl₂ [dichlorodioxomolybdenum]", "inhibitor": "Hthd [2,2,6,6-tetramethyl-3,5-heptanedione (enol)]", "co-reactant": "H₂ [hydrogen]", "series": ["Selective deposition: MoO₂Cl₂ [dichlorodioxomolybdenum], after each inhibitor, on two surfaces. The first is bare TiN(100), and the second is amorphous Al₂O₃ with 7.2 OH per nm²"], "method": "Plane-wave PAW DFT, on periodic slabs. Learned potentials quenched any glass and proposed the poses and paths, and r²SCAN+rVV10 refined the lowest, so it gives the structures, bond lengths and charges. The other functionals' energies are single points on those structures, with hybrids only where the slab has a gap. A lower pose or path may exist, and only a few sorts of first reaction were searched. On a layer those were up to three sorts at what is left of the surface, and one attack on the inhibitor.", "known_errors": "Such calculations failed our test of whether they predict a measured selectivity. A kinetic rule, which we fixed beforehand, turned their energies into a call of growth on one surface, on the other, or with no selectivity. It was right for 22 of 50 published cases (44%), where always saying “no selectivity” is right for 25. Of the 25 selective cases it got 6 and had 3 backwards, and it called 9 of the other 25 selective. Where all the functionals agreed it was right for 19 of 38. On 24 further cases it got 11, as does that same guess. This tests the slabs, the energies and that rule together, and says nothing of any one energy's accuracy. The simpler comparisons of rates that are given here weren't tested themselves, and neither they nor the methods' agreement should be read as a forecast of whether or where a film grows. Each surface is one small, ideal patch, which is taken to stay as it is. A rate is that of the most reactive site that was found, however scarce, so a face with few such sites can seem as reactive as one with many. Steps, grain boundaries, dirt, later reactions, the precursor's decomposition in the gas and the growth of nuclei are left out, so a ratio of first steps' rates isn't a film's selectivity. This method's transition states missed our check against measurements: r²SCAN+rVV10 put 18 of 19, mostly of small molecules on silicon and metals, lower against the gas than experiments do, and was off by 0.38 eV on average (76% of their mean size, or 3.7 decades in a rate at 250 °C), and rev-vdW-DF2 by 0.30 eV (59%). A second check judged r²SCAN+rVV10's mean errors by pass marks that we fixed beforehand. Its measurements are mostly of small molecules, and its desorptions mostly of weakly bound ones, near 200 K. The 55 free-energy barriers to desorption from metals were 22% off, mostly too high, which passes, but is no better than guessing one value for all (rev-vdW-DF2 was 30% off, mostly too low, and misses). Without Au and Ag r²SCAN+rVV10's error is 32%, which would miss. The 31 on bare oxides and graphite were 18% off, which passes (rev-vdW-DF2 was 29% off, and misses). The 20 prefactors of desorption were 1.5 decades off, mostly too high, which only just passes, but is no better than guessing one value for all. The 16 free-energy barriers to a first reaction on metals were 26% off, mostly too low, which misses (rev-vdW-DF2 was 26% off, mostly too low, and misses). The 14 free-energy barriers to a layer's decomposition on metals were 51% off, mostly too high, which misses, and is no better than guessing one value for all (rev-vdW-DF2 was 50% off, and misses). The worst was four times too high, in a perfect layer that left its fragments no free site, and 3 more layers gave no value. The 10 chances that a precursor reacts at a collision were 4.2 decades off, too high in 8, which misses, and is no better than guessing one value for all (rev-vdW-DF2 was 4.0 decades off, too high in 8, and misses). About half of those references are our estimates from the dose that saturates a face, whereas the calculation is for its best site. The 12 chances that H₂ or CH₄ reacts at a collision with a metal were 1.6 decades off, too high in 12, which passes (rev-vdW-DF2 was 1.0 decades off, too high in 10, and passes). The 43 full layers' densities were 27% off, which misses. On metals the outcome was right for 42 of 43 molecules that react on heating, and 18 of 27 that leave whole, which misses. Another 5 of its slowest cases hadn't ended. No rate was checked for a precursor of Mo, Ru or Hf, on a native oxide, or for any precursor on a layer. The Al₂O₃ slab isn't in its lowest form. The values here count from the slab as it was prepared, unless they say otherwise.", "definitions": "Energies are electronic ones, in eV, with no zero-point term. A binding energy, a top and a reaction energy count from the surface and the molecule apart, and are negative where they lie lower. A reaction's top is its highest saddle, or what stands in for one, and its products may lie higher still. Its barrier is that top above the whole molecule's bound state, as it's given. No barrier was searched between that state and the gas or a path's start, so the desorption barrier is taken as the binding's size. A reaction's values are those of the site where its path was followed, and its product may lie lower at another. A table of the fastest reaction's rates takes each method's own fastest at each temperature. But on a layer each reaction's way in from the gas was followed too, and gives the top where it's the harder step. A layer's loss counts from the intact layer, with any co-reactant apart. It's that of one of the better-held molecules, so a weaker one may go sooner, and the last ones later. A method that has no value for it is given r²SCAN+rVV10's in the fates. Those and the uptakes are a freshly dosed layer's, before any co-reactant. A star marks what is bound to the surface, and ·H a molecule or ligand that has taken up a hydrogen.", "rates": {"about": "Rates are by transition-state theory, from each named method's energies on r²SCAN+rVV10's structures, with a value for each temperature. The spread is the range of the methods' logarithms. rev-vdW-DF2 and optB88-vdW are close kin, so their agreement shows little. Gases are ideal, with their translation, rigid rotation, symmetry number and spin. Calculated vibrations are r²SCAN+rVV10's harmonic ones, of the whole molecule and of the surface's light atoms that it engages. A small imaginary one counts as real, and any under 50 cm⁻¹ is raised to that. Vibrations from the clean face are r²SCAN+rVV10's harmonic ones for the same sort of state without the inhibitor, so they leave out any entropy that crowding takes. Estimated vibrations come from a rule of ours, which turns a gas's rigid motions into soft vibrations and is fitted to calculated ones, so their prefactors are only typical ones. On 919 calculated states, most of them outside that fit, it misses the free energy's thermal part by 12% on average (about 13-fold in a rate at 280 °C), and by far more with bulky ligands, so it's shifted to match a like calculated state where there is one. Every site is taken to cover 0.2 nm², to match the calculated one, to ignore its neighbours and to trap each molecule that strikes it while it's empty. Desorption follows from that by detailed balance. “At once” marks a constant over kT/h, about 10¹³ s⁻¹, where this theory fails and no spread is given. A reaction's rate is how fast an unreacted site is converted for good, if that were its only reaction. A product can fall back until its by-product leaves, or until a further step uses it up, which is assumed to take a second. Only the time that a site spends unreacted is counted, unless a reaction's note says otherwise, so a rate can exceed that step's. A layer's group that leaves as a molecule counts as lost only once it's in the gas. An H atom that splits off an arriving molecule on a metal is assumed not to return. The rate includes the wait for a molecule, so it can't exceed the collisions, and methods that all reach that limit may still differ on the barrier. Tunnelling, other conformers and a weakly bound molecule's free gliding are left out, so the spread isn't the whole error. These are single steps on an ideal face, and not rates of growth.", "celsius": [250, 400, 550], "pressures_Pa": {"precursor": 10, "inhibitor": 100, "co-reactant": 100}}, "surfaces": {"TiN(100)": {"is": "bare TiN(100)", "work_function_eV": {"r²SCAN+rVV10": 2.79}}, "Al₂O₃": {"is": "amorphous Al₂O₃ with 7.2 OH per nm²", "note": "This is one patch of 1.1 nm² of one glass, whose sites differ from each other and from other patches'.", "slab's_band_edges_from_the_vacuum_eV": {"r²SCAN+rVV10": {"highest_filled": -6.72, "lowest_empty": -2.13}, "HSE06-D3(BJ)": {"highest_filled": -7.6, "lowest_empty": -1.92}}}}, "precursor_on_the_clean_surfaces": {"TiN(100)": {"cell": "1.16 nm², 104 atoms before the gas, 3×3 k-points and 540 eV", "whole_molecule": {"held_by": "2 bonds between its O and the face's Ti, 1 bond between its Mo and the face's N and 2 bonds between its Cl and the face's Ti", "shortest_distances_Å": {"its O to the face's Ti": 1.91, "its Mo to the face's N": 2.03, "its Cl to the face's Ti": 2.45}, "its_most_stretched_bond": "Mo–Cl, by 13%", "bader_charge_of_the_bound_molecule_e": -1.6, "binding_energy_eV": {"r²SCAN+rVV10": -4.87, "rev-vdW-DF2": -4.16, "optB88-vdW": -4.36, "spread": "0.71 eV (15%)"}, "vibrations": "calculated", "desorption": {"log10_prefactor_per_second_at_400_C": 18.5, "log10_rate_constant_per_second": {"r²SCAN+rVV10": [-27.1, -16.9, -10.5], "rev-vdW-DF2": [-20.3, -11.6, -6.1], "optB88-vdW": [-22.2, -13.1, -7.4], "spread": [6.8, 5.3, 4.4]}}}, "fastest_reaction_by_r²SCAN+rVV10_at_400_C": {"equation": "MoO₂Cl₂ → MoO₂Cl* + Cl*", "doubts": ["Some of these results are doubtful; see the notes after them."], "sort": "scission of its Mo–Cl bond", "lengths_at_its_top_Å": {"Mo–Cl, parting": 4.0}, "bader_charge_of_the_gas's_atoms_at_its_end_e": -1.69, "reaction_energy_eV": {"r²SCAN+rVV10": -4.26, "rev-vdW-DF2": -3.53, "optB88-vdW": -3.77, "spread": "0.73 eV (17%)"}, "vibrations": "calculated", "log10_prefactor_per_second_at_400_C": 12.6, "notes_on_the_results": {"doubts": ["By r²SCAN+rVV10 at 400 °C its product mostly falls back, so its rate rests on the assumed further step, and would be higher if that is quicker."]}}}, "Al₂O₃": "It isn't given here."}, "inhibitor_on_the_clean_surfaces": {"TiN(100)": {"cell": "1.78 nm², 160 atoms before the gas, 3×3 k-points and 540 eV", "whole_molecule": {"held_by": "2 bonds between its O and the face's Ti and 1 bond between its C and the face's Ti", "shortest_distances_Å": {"its O to the face's Ti": 2.01, "its C to the face's Ti": 2.3}, "its_most_stretched_bond": "C–O, by 14%", "bader_charge_of_the_bound_molecule_e": -1.24, "binding_energy_eV": {"r²SCAN+rVV10": -2.37, "rev-vdW-DF2": -1.81, "optB88-vdW": -2.16, "spread": "0.56 eV (24%)"}, "vibrations": "calculated", "desorption": {"log10_prefactor_per_second_at_400_C": 19.3, "log10_rate_constant_per_second": {"r²SCAN+rVV10": [-2.8, 2.2, 5.3], "rev-vdW-DF2": [2.6, 6.4, 8.7], "optB88-vdW": [-0.8, 3.7, 6.6], "spread": [5.4, 4.2, 3.4]}}}, "fastest_reaction_by_r²SCAN+rVV10_at_400_C": {"equation": "Hthd → thd* + H*, by O–H scission, with the H going to the face's N", "doubts": ["Some of these results are doubtful; see the notes after them."], "sort": "scission of its O–H bond at the face's N", "lengths_at_its_top_Å": {"O–H, parting": 1.15, "H–N, forming": 1.41}, "bader_charge_of_the_gas's_atoms_at_its_end_e": -0.51, "vibrations": "calculated", "log10_prefactor_per_second_at_400_C": 14.4, "notes_on_the_results": {"doubts": ["By r²SCAN+rVV10 at 400 °C its H could return within a second, so its rate holds only if that H is carried off."]}}, "other_reactions": [{"equation": "Hthd → C₁₁H₁₉O₂* + H*, by C–H scission, with the H going to the face's N", "notes_on_the_results": {"doubts": ["At 400 °C its product mostly falls back."]}}]}, "Al₂O₃": {"cell": "2.22 nm², 222 atoms before the gas, 1×1 k-points and 540 eV", "whole_molecule": {"held_by": "1 bond between its O and the face's Al, 1 hydrogen bond between its H and the face's O and 1 hydrogen bond between its O and the face's H", "shortest_distances_Å": {"its O to the face's Al": 1.89, "its H to the face's O": 1.75, "its O to the face's H": 1.95}, "bader_charge_of_the_bound_molecule_e": -0.02, "binding_energy_eV": {"r²SCAN+rVV10": -1.47, "rev-vdW-DF2": -1.27, "optB88-vdW": -1.63, "HSE06-D3(BJ)": -1.46, "ωB97M-V": -1.59, "spread": "0.36 eV (24%)"}, "vibrations": "calculated", "desorption": {"log10_prefactor_per_second_at_400_C": 18.5, "log10_rate_constant_per_second": {"r²SCAN+rVV10": [5.9, 8.7, 10.5], "rev-vdW-DF2": [7.8, 10.3, 11.7], "optB88-vdW": [4.4, 7.6, 9.6], "HSE06-D3(BJ)": [6.0, 8.8, 10.6], "ωB97M-V": [4.8, 7.9, 9.8], "spread": [3.4, 2.7, 2.1]}}}, "fastest_reaction_by_r²SCAN+rVV10_at_400_C": {"equation": "OH* + Hthd → thd* + H₂O", "sort": "condensation of its O–H with the face's O–H group", "lengths_at_its_top_Å": {"O–H, parting": 1.64, "H–O, forming": 1.0, "Al–O, forming": 2.38}, "reaction_energy_with_the_by_product_in_the_gas_eV": {"r²SCAN+rVV10": -0.52, "rev-vdW-DF2": -0.39, "optB88-vdW": -0.65, "HSE06-D3(BJ)": -0.61, "ωB97M-V": -0.6, "spread": "0.26 eV (50%)"}, "the_same_with_the_product_settled_to_a_lower_form_which_the_rates_do_not_use_eV": {"r²SCAN+rVV10": -0.87, "rev-vdW-DF2": -0.73, "optB88-vdW": -1.04, "HSE06-D3(BJ)": -0.97, "ωB97M-V": -1.03, "spread": "0.31 eV (36%)"}, "vibrations": "calculated", "log10_prefactor_per_second_at_400_C": 12.0}, "other_reactions": [{"equation": "Hthd → thd* + H*, by O–H scission", "notes_on_the_results": {"doubts": ["At 400 °C its product mostly falls back."]}}]}}, "inhibitor_layers": {"TiN(100)": {"form": "a layer of C₁₁H₁₉O₂ from Hthd, held by O–Ti bonds (Hthd → C₁₁H₁₉O₂* + ½ H₂)", "molecules_in_the_cell": 3, "molecules_per_nm2": 1.7, "height_Å": 5.9, "bonds_to_the_face": {"O–Ti": {"for_each_molecule": 2.0, "mean_Å": 1.97}}, "share_of_the_face_hidden_from_above": 0.86, "widest_opening_from_above_Å": 2.7, "widest_opening_with_one_missing_Å": 4.3, "energy_of_adding_the_first_eV": {"r²SCAN+rVV10": -2.57, "rev-vdW-DF2": -2.17, "optB88-vdW": -2.51, "spread": "0.40 eV (16%)"}, "loss_by_H₂": {"equation": "C₁₁H₁₉O₂* + H₂ → Hthd + H*", "doubts": ["Its top is the highest structure on the lowest way through all that DFT's search calculated, and may be no true saddle.", "Some of these results are doubtful; see the notes after them."], "note": "In r²SCAN+rVV10 its top is crossed far faster than this, and the rate is set by the escape of what leaves.", "reaction_energy_with_the_by_product_adsorbed_eV": {"r²SCAN+rVV10": 1.21, "rev-vdW-DF2": 1.29, "optB88-vdW": 1.33, "spread": "0.12 eV (10%)"}, "reaction_energy_with_the_by_product_in_the_gas_eV": {"r²SCAN+rVV10": 2.76, "rev-vdW-DF2": 2.46, "optB88-vdW": 2.97, "spread": "0.51 eV (18%)"}, "vibrations": "calculated and estimated", "log10_rate_per_molecule_per_second": {"r²SCAN+rVV10": [-16.9, -11.0, -7.3], "rev-vdW-DF2": [-14.0, -8.8, -5.7], "optB88-vdW": [-18.9, -12.6, -8.6], "spread": [4.9, 3.8, 2.9]}, "notes_on_the_results": {"doubts": ["An approximate top stands in for its transition state, so its rate is rough.", "Its top has no imaginary vibration among the atoms that were moved, so it's very flat, or needs more of the face to move."]}}}, "Al₂O₃": {"form": "a layer of C₁₁H₁₉O₂ from Hthd, held by O–Al bonds, in place of some of the face's OH (Hthd + OH* → C₁₁H₁₉O₂* + H₂O)", "molecules_in_the_cell": 2, "molecules_per_nm2": 1.8, "height_Å": 5.3, "bonds_to_the_face": {"O–Al": {"for_each_molecule": 1.5, "mean_Å": 1.88}}, "hydrogen_bonds": {"the face's O–H to its O": {"for_each_molecule": 1.5, "mean_Å": 1.82}}, "share_of_the_face_hidden_from_above": 0.93, "widest_opening_from_above_Å": 1.2, "widest_opening_with_one_missing_Å": 5.0, "face's_protons_left_in_the_cell": {"O–H": 6}, "energy_of_adding_the_first_eV": {"r²SCAN+rVV10": -0.88, "rev-vdW-DF2": -0.76, "optB88-vdW": -1.08, "HSE06-D3(BJ)": -0.99, "ωB97M-V": -1.05, "spread": "0.32 eV (36%)"}, "loss_by_heat": {"equation": "C₁₁H₁₉O₂* + H* → Hthd", "doubts": ["Some of these results are doubtful; see the notes after them."], "note": "In r²SCAN+rVV10 its top is crossed far faster than this, and the rate is set by the escape of what leaves.", "reaction_energy_with_the_by_product_adsorbed_eV": {"r²SCAN+rVV10": 1.37, "optB88-vdW": 1.31, "HSE06-D3(BJ)": 1.38, "ωB97M-V": 1.38}, "vibrations": "calculated", "notes_on_the_results": {"doubts": ["On its path the molecule comes near its periodic image, so the values include that contact."]}}, "loss_by_H₂": {"equation": "C₁₁H₁₉O₂* + H₂ → Hthd + H*", "doubts": ["Some of these results are doubtful; see the notes after them."], "reaction_energy_with_the_by_product_in_the_gas_eV": {"r²SCAN+rVV10": 2.49, "rev-vdW-DF2": 2.27, "optB88-vdW": 2.82, "HSE06-D3(BJ)": 2.44, "ωB97M-V": 2.69, "spread": "0.55 eV (22%)"}, "vibrations": "calculated", "log10_rate_per_molecule_per_second": {"r²SCAN+rVV10": [-15.1, -10.7, -8.1], "rev-vdW-DF2": [-15.0, -10.8, -8.2], "optB88-vdW": [-17.9, -12.0, -8.6], "HSE06-D3(BJ)": [-15.0, -10.8, -8.2], "ωB97M-V": [-16.8, -11.7, -8.9], "spread": [2.9, 0.8]}, "notes_on_the_results": {"doubts": ["A stretch of its way has no located saddle, and a higher one may lie there.", "On its path the molecule comes near its periodic image, so the values include that contact."]}}}}, "precursor_on_a_full_layer": {"TiN(100)": {"cell": "1.78 nm², with 256 atoms in the slab and its layer, 2×2 k-points and a cutoff of 540 eV", "doubts": ["Some of these results are doubtful; see the notes after them."], "not_searched": ["No further reaction was searched, since in the learned potential the precursor reacts freely with the face itself."], "whole_molecule": {"held_by": "the charge that it has traded with the surface, with no bond or hydrogen bond, going by distances", "shortest_distances_Å": {"its Cl to the face's Ti": 3.11}, "height_of_its_Mo_above_the_undisturbed_layer's_highest_heavy_atom_Å": -0.2, "bader_charge_of_the_bound_molecule_e": -0.89, "binding_energy_eV": {"r²SCAN+rVV10": -1.53, "rev-vdW-DF2": -1.03, "optB88-vdW": -1.34, "spread": "0.50 eV (33%)"}, "vibrations": "estimated", "desorption": {"log10_prefactor_per_second_at_400_C": 16.4, "log10_rate_constant_per_second": {"r²SCAN+rVV10": [3.1, 6.1, 7.9], "rev-vdW-DF2": [7.9, 9.8, 11.0], "optB88-vdW": [4.9, 7.5, 9.1], "spread": [4.8, 3.7, 3.1]}}}, "notes_on_the_results": {"doubts": ["The whole precursor binds more strongly once it has entered between the inhibitors, which is listed as a reaction.", "The bound precursor is partly or wholly an ion, with no bond to the face or the layer. Such ions repel, so this binding holds only for about one to a cell, and doesn't show that they would fill the sites. No hybrid checked that transfer of charge, which semilocal functionals tend to overstate."]}}}, "precursor_on_a_layer_with_one_molecule_missing": {"TiN(100)": {"cell": "1.78 nm², with 224 atoms in the slab and its layer, 2×2 k-points and a cutoff of 540 eV", "whole_molecule": {"held_by": "bonding of its O to the face's Ti, bonding of its Mo to the face's N and bonding of its Cl to the face's Ti", "shortest_distances_Å": {"its O to the face's Ti": 1.9, "its Mo to the face's N": 2.04}, "height_of_its_Mo_above_the_undisturbed_layer's_highest_heavy_atom_Å": -3.6, "bader_charge_of_the_bound_molecule_e": -1.68, "binding_energy_eV": {"r²SCAN+rVV10": -4.82, "rev-vdW-DF2": -4.06, "optB88-vdW": -4.34, "spread": "0.76 eV (16%)"}, "vibrations": "estimated", "desorption": {"log10_prefactor_per_second_at_400_C": 19.1, "log10_rate_constant_per_second": {"r²SCAN+rVV10": [-26.6, -16.4, -10.0], "rev-vdW-DF2": [-19.4, -10.8, -5.4], "optB88-vdW": [-22.0, -12.8, -7.0], "spread": [7.2, 5.6, 4.6]}}}, "reactions": "No further reaction was searched, since in the learned potential the precursor reacts freely with the face itself. The products of scission of its Mo–Cl bond didn't keep their bonds as DFT relaxed them."}, "Al₂O₃": {"note": "These take the layer as given, though r²SCAN+rVV10 doesn't show it to stay at 550 °C.", "cell": "1.11 nm², with 141 atoms in the slab and its layer, 1×1 k-points and a cutoff of 540 eV", "whole_molecule": {"held_by": "bonding of its Mo to the face's O, hydrogen bonding of its O to the face's H and hydrogen bonding of its Cl to the face's H", "shortest_distances_Å": {"its Cl to the face's H": 2.34, "its O to the face's H": 1.88, "its Mo to the face's O": 2.09}, "height_of_its_Mo_above_the_undisturbed_layer's_highest_heavy_atom_Å": -2.3, "bader_charge_of_the_bound_molecule_e": -0.21, "binding_energy_eV": {"r²SCAN+rVV10": -1.66, "rev-vdW-DF2": -1.46, "optB88-vdW": -1.71, "HSE06-D3(BJ)": -1.8, "spread": "0.34 eV (20%)"}, "vibrations": "estimated", "desorption": {"log10_prefactor_per_second_at_400_C": 17.7, "log10_rate_constant_per_second": {"r²SCAN+rVV10": [1.8, 5.3, 7.6], "rev-vdW-DF2": [3.6, 6.8, 8.8], "optB88-vdW": [4.9, 7.2], "HSE06-D3(BJ)": [0.4, 4.3, 6.7]}}}, "fastest_reaction_by_r²SCAN+rVV10_at_400_C": {"equation": "O–H* + MoO₂Cl₂ → O–MoO₂Cl* + HCl", "sort": "exchange of its Cl with the face's O–H", "lengths_at_its_top_Å": {"O–H, parting": 1.2, "H–Cl, forming": 1.56, "Mo–O, forming": 1.9}, "reaction_energy_with_the_by_product_in_the_gas_eV": {"r²SCAN+rVV10": -0.86, "rev-vdW-DF2": -0.79, "optB88-vdW": -0.94, "HSE06-D3(BJ)": -1.01, "spread": "0.22 eV (26%)"}, "vibrations": "calculated and estimated", "log10_prefactor_per_second_at_400_C": 13.2}, "other_reactions": [{"equation": "[C₁₁H₁₉O₂]* + MoO₂Cl₂ → Cl* + [C₁₁H₁₉O₂]MoO₂Cl*, where the inhibitor's group is in square brackets", "doubts": ["Some of these results are doubtful; see the notes after them."], "notes_on_the_results": {"doubts": ["At 400 °C its product mostly falls back.", "Other bonds changed too, or an inhibitor was pushed up, and the energies include that."]}}]}}, "comparison": {"about": "These are calculated steps on ideal slabs, and no forecast of whether or where a film grows, even where the methods agree. A rule that we built on such steps called 22 of 50 published cases of selective deposition rightly (44%), where always saying “no selectivity” gets 25. What follows comes from the same states as the rates above. The precursor's uptake is how often an empty site gains it for at least a second. Where the bound molecule stays that long, every collision is assumed to count, less any that a calculated saddle before that state turns back. Otherwise it's the collisions times the chance of its likeliest reaction that leaves its central atom there. It has a range where a product can fall back or carry that atom off, or where the whole molecule, if it ignored its neighbours, would fill most sites but leaves within a second, as the further step that uses that state up takes a second or no time. Where r²SCAN+rVV10 has a by-product leave within that second, its calculated exit is the further step, and gives no range. By our own criterion the inhibitor stays where a lone molecule takes the layer's form within 100 s at 100 Pa, and then can't return to the gas within a second. A form that loses an H to a metal, or an acidic one to a bare metallic nitride's N or a metal's adsorbed O (whose hop to the metal is assumed), stays instead unless it's over 0.2 eV uphill in free energy, with that H adsorbed or gone as H₂ at 0.1 Pa, and always where we lack the H's energy. The layer is then taken to be complete, unless heat removes one of its molecules, or takes one over the top of a scission on a metal (other than a β hydrogen's), within a second, which may only thin it, and the precursor then has no rate. Nor has it where a form that wouldn't last crosses such a top, or loses one of two fragments other than H, sooner than it returns to the gas. Otherwise, where no form stays the surface is taken to be clean, though a few molecules may still break there, and where only another form does, whose layer wasn't calculated, the precursor has no rate. A layer is full by our own cut-off on what a further molecule gains, and a missing molecule's site is as it was before the inhibitor came. Further bonds, cross-links and reactions of a molecule's leftover ligands are left out, and only a few sorts of loss were searched. A form that has given off a by-product is assumed not to return, though on a hydroxylated oxide it might, by taking a neighbouring OH's proton.", "the_inhibitor's_fate": {"TiN(100)": {"note": "These leave out its decomposition, which has no calculated rate.", "r²SCAN+rVV10": ["stays unless it decomposes", "stays unless it decomposes", "stays unless it decomposes"], "rev-vdW-DF2": ["stays unless it decomposes", "stays unless it decomposes", "stays unless it decomposes"], "optB88-vdW": ["stays unless it decomposes", "stays unless it decomposes", "stays unless it decomposes"]}, "Al₂O₃": {"optB88-vdW": ["stays", "stays", "stays"], "ωB97M-V": ["stays", "stays", "thins or decomposes"]}}}, "run_times": {"about": "Measured hours of all the calculations that this pair draws on, most of which other records share. A card is a GPU.", "programs": ["dft", "dft", "PET-MAD-S 1.6.0", "dft-python", "simple-dftd3 1.7"], "r²SCAN+rVV10": {"core_hours": 4125.08}, "rev-vdW-DF2": {"core_hours": 219.41}, "optB88-vdW": {"core_hours": 208.25}, "HSE06-D3(BJ)": {"core_hours": 89.34, "card_hours": 0.02}, "ωB97M-V": {"core_hours": 332.14, "card_hours": 0.04}, "searches, and other runs": {"core_hours": 934.69, "card_hours": 0.24}}}